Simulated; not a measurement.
{"formula": "ScAuSn", "space_group": "F-43m", "property": "vacancy", "of": {"defect": "Au vacancy", "charge": 0}, "method": {"name": "r²SCAN supercell, relaxed in a fixed cell", "program": "dft", "known_error": "In 25 pure metals the vacancy's energy was 0.3 eV from the measured one on average and up to 1.1 eV off, and five vacancies other than O's in compounds with a gap were 0.2 to 1.1 eV too low; no alloy or metallic compound was checked, and of magnetic compounds only two oxides, whose O vacancies were 0.3 and 0.9 eV too high."}, "notes": ["It is in a supercell of 60 atoms that repeats every 12.1 Å.", "In the compound the chemical potential of Au is at most its element's, and wherever it is lower, the vacancy costs less by as much.", "This functional tends to spread holes that may really be localised, with a distortion and a deep level, and no starting structure was made to localise a single one.", "Only the neutral defect was calculated, though in a crystal with a gap a charged one may cost less.", "The values leave out spin–orbit coupling.", "The remaining notes are on the crystal's structure and ground state.", "In an intermetallic compound, boride, carbide or silicide of a transition metal, the gap in r²SCAN can be too wide as well as too narrow.", "With spin–orbit coupling a gap in r²SCAN is usually too narrow, so it needn't be nearer the real one than the gap without."], "structure": {"cell": {"a": 6.464}, "sites": [["Sc", "4a", 0, 0, 0], ["Au", "4c", 0.25, 0.25, 0.25], ["Sn", "4b", 0.5, 0.5, 0.5]], "relaxed_in": "r²SCAN", "starting_structure": "a measured one from the Crystallography Open Database"}, "values": {"formation_energy_with_its_atom_put_in_its_element_eV": 2.06, "the_same_with_no_atom_moved_eV": 2.6, "element_as": "fcc Au (space group Fm-3m)", "change_of_net_moment_muB": null}, "ground_state": {"method": "r²SCAN", "program": "dft", "energy_above_hull_meV_per_atom": 0, "magnetic_order": "none"}, "notes_on_the_results": {"notes": ["Relaxing moves the nearest atoms: 4 Sc by 0.21 Å inwards; 4 Sn by 0.07 Å inwards.", "It has no moment in this cell, where both spins share an odd number of electrons equally, though a lone vacancy would have at least one unpaired. The crystal's gap in r²SCAN is 0.23 eV, and the vacancy leaves 1.0 holes in the valence band or near it. Its filled levels lie in the valence band or near it, so any electrons that it frees lie that low, which doesn't rule out a deep donor. Electrons or holes crowd the band of so small a cell, and an estimate of that, 0.05 eV, has been taken off the energy.", "A learned potential (PET-OMat) gave DFT its first guess, and found no other low minimum by pushing the atoms around this vacancy."]}, "run_times": {"this_property": ["The learned potential PET-OMat, relaxations of a supercell with a vacancy (59 atoms, 1 defect position): 36 s on 16 vCPUs (AMD EPYC).", "r²SCAN relaxation in a fixed cell, 2 runs (2×2×2 k-mesh, 4 steps): 20 s (59 atoms) and 25 s (60 atoms) on 16 vCPUs (AMD EPYC).", "r²SCAN single point, 3 runs (59 atoms): from 29 s (2×2×2 k-mesh, spin-polarised) to 33 s (3×3×3 k-mesh) on 16 vCPUs (AMD EPYC), summing to 92 s.", "r²SCAN single point, 3 runs: from 4 s (3 atoms, 160 k-points) to 54 s (59 atoms, 2×2×2 k-mesh) on 4 vCPUs (AMD EPYC), summing to 64 s.", "Together these used 50 vCPU-minutes.", "Its runs, timed or not, include those on the perfect crystal, but not any shared ones behind its element's energy."]}}